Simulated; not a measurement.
{"formula": "Mg2FeNb2O8", "space_group": "C2/c", "property": "band gap and magnetic moments under pressure", "method": {"name": "r²SCAN+U (U = 2.5 eV on Fe), from cells of slightly less and more volume with the shape and atoms relaxed, at 0 K", "program": "dft", "known_error": "In our tests of r²SCAN on nine mostly stiff crystals without moments, the gap's dE/d ln V was on average 1.0 eV from the measured one and its dE/dP 7 meV per GPa, though a soft crystal's error per GPa can be many times that, and those tests say nothing of a magnet's slopes."}, "notes": ["The remaining notes are on the crystal's structure and ground state.", "In our tests on oxides, the gap in r²SCAN with a U missed measured ones by 0.5 eV on average, and was about as often too wide as too narrow.", "r²SCAN+U can choose the wrong magnetic order, or give one to a crystal that really has none."], "caution": "Some of these results are doubtful; see the notes after them.", "structure": {"cell": {"a": 19.059, "b": 5.988, "c": 5.116, "beta": 90.14}, "sites": [["Mg", "8f", 0.2295, 0.1396, 0.2526], ["Fe", "4e", 0, 0.1544, 0.25], ["Nb", "8f", 0.1165, 0.3305, 0.7594], ["O", "8f", 0.0599, 0.1263, 0.9198], ["O", "8f", 0.0722, 0.3931, 0.4249], ["O", "8f", 0.1883, 0.3958, 0.0443], ["O", "8f", 0.1908, 0.1455, 0.616]], "relaxed_in": "r²SCAN+U (U = 2.5 eV on Fe)", "starting_structure": "a calculated one from the Materials Project"}, "values": {"gap_slope_with_pressure_meV_per_GPa": -41.3, "gap_slope_with_log_volume_eV": 5.74, "least_direct_gap_slope_with_log_volume_eV": null, "log_moment_slope_with_log_volume": -0.02, "hydrostatic_bulk_modulus_GPa": 139}, "ground_state": {"method": "r²SCAN+U", "program": "dft", "energy_above_hull_meV_per_atom": 10, "band_gap_eV": 2.13, "magnetic_order": "ferromagnetic", "kind_of_order_is_decided_in_this_method": false}, "notes_on_the_results": {"notes": ["With 2% less and more volume (steps of 0.02 in ln V), and the shape and atoms relaxed, in the same magnetic order, the pressure changes by +2.92 and −2.64 GPa, which is a bulk modulus of 139 GPa. Each 1% of volume changes a by 0.38%, b by 0.33% and c by 0.29%, and the angles too.", "The r²SCAN+U gap changes by −110 meV when squeezed and by +120 meV when stretched, so dE/d ln V is 5.74 eV and dE/dP is −41.3 meV per GPa.", "The least direct gap changes by −97 meV when squeezed and by +108 meV when stretched. Those make no single slope. The squeezed side alone gives a dE/d ln V of 4.84 eV and the stretched side 5.39, and neither counts as a result.", "The integral of the spin density's size, which is 0.31 μB per atom, changes by +0.04% when squeezed and by −0.04% when stretched, so d ln m/d ln V is −0.02. The net moment doesn't change.", "The remaining notes are on the crystal's structure and ground state.", "The lowest calculated mixture of competing phases rests on the fitted energy of Fe, with which that metal's compounds are usually off by 0.1 eV for each of its atoms, and seldom by over 0.3. Alloys and other metal-rich compounds of Fe are left out in r²SCAN+U, and one of them might lower the mixture.", "The magnetic order is undecided, since the lowest states are too close to rank with confidence."]}, "run_times": {"this_property": ["r²SCAN+U relaxation in a fixed cell, 7 runs (26 atoms, 128 k-points, spin-polarised): from 31 s (1 step) to 1.9 min (6 steps) on 16 vCPUs (AMD EPYC), summing to 8.7 min.", "r²SCAN+U single point with band energies, 3 runs (26 atoms, 128 k-points, spin-polarised): from 26 s (bands at 36 k-points) to 34 s (bands at 64 k-points) on 16 vCPUs (AMD EPYC), summing to 93 s.", "Together these used 2.7 vCPU-hours."]}}